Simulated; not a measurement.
{"step": "CHCHCH* → C2H2* + CH*", "face": "TiN(100)", "about": "Part of a network of reactions for the thermal atomic layer deposition of TiN on itself. The slab was cut from the crystal at rev-vdW-DF2's lattice (a = 4.230 Å), and is 6.4 Å thick, with its lowest 50% of atoms held and N and Ti outermost. In rev-vdW-DF2 it had the lowest surface energy of 6 endings with the film's own formula, of 6 low-index faces that aren't polar, each in its smallest cell. In rev-vdW-DF2's tests of this slab with Cl, CO and an adatom, a finer k-mesh than the energies' moved an energy of adsorption by up to 0.03 eV (1.4%), a wider cell (where the site was the same) by 0.010 eV (0.5%), and more held layers by 0.12 eV (6.2%), where the percentages are of those energies' mean size. Its low work function can bring the program's warning of density in the vacuum, but 7.5 Å more vacuum moved the energies of NH₃, NH₂ and Br by under 0.001 eV (0.1% of their binding). Vibrations are taken on a rigid slab, so by the reduced mass the stretch of a bond to one of its N, other than H's, can be a quarter or more too low.", "method": "Plane-wave PAW DFT in our DFT code. rev-vdW-DF2 made the structures and vibrations, from starts that learned potentials proposed, and r²SCAN+rVV10, optB88-vdW and RPBE are single points on those structures. optB88-vdW is close kin to rev-vdW-DF2, so their agreement shows little, and RPBE has no dispersion, so it binds large fragments too weakly. A star marks what is adsorbed. Each fragment is alone in its cell on a clean face, where a film that grows is crowded and rough. Energies are electronic, with no zero-point energy unless they say so. The slab is Ti48N48, with its lowest 48 atoms held, in a cell of 1.07 nm² by 22.5 Å, with a dipole correction. Its k-mesh is 2×2 shifted for structures and 3×3 for energies, which are extrapolated from a Gaussian smearing of 0.2 eV. Each energy had a search for lower electronic states. rev-vdW-DF2's also tested for a magnet, and the other methods have spin only where it found one. Wavenumbers are with the slab held still, so by the reduced mass the stretch of a bond to one of its atoms is too low, by up to about half where that atom is much the lighter. Reactants and products are each at their lowest found, and apart, from runs that aren't among those timed here. Atoms count as bonded within 1.22 times the sum of their covalent radii plus 0.1 Å, and hollows of different stacking aren't told apart.", "search": "The learned potential PET-MAD began 18 scans and 40 guesses with the bonds half made, and refined the lowest, which it also tried at 24 other places. Another learned potential climbed from 32 copies of the lowest tops. DFT tried 3 of the lowest paths, and a lower one may exist. Moves between sites and conformers are taken to be faster than the step. One calculator jumped between all these structures, which is the likely cause of any warning on its trajectory's energy.", "known_errors": ["Against 15 barriers of small molecules on Ru, Rh, Ir and NiAl, derived from measurements (three are those of functionals that match molecular beams, one of them RPBE), the mean absolute error was 0.41 eV (46% of the mean size) in rev-vdW-DF2, 0.50 (55%) in r²SCAN+rVV10, 0.35 (39%) in optB88-vdW and 0.16 (18%) in RPBE. On average rev-vdW-DF2 put the 7 from the gas 0.56 eV (77%) too low, the 5 splittings on the surface 0.29 eV (31%) too low and the 3 recombinations 0.28 eV (22%) too high. In rev-vdW-DF2, 29 differences between them of over 0.2 eV (0.87 on average) were 58% off, and 86% had the right sign. So rev-vdW-DF2 missed our pass mark (0.2 eV and 25%, with differences under 50% off and 85% right in sign). RPBE met it. Trends between faces are barely tested. No measured case had a halogen, a precursor or a large ligand, or was on Mo or a silicide.", "A random 162 steps were searched again on PET-MAD alone, about three times as hard and from another seed. In rev-vdW-DF2 its top was over 0.1 eV lower (about 14% of a typical barrier) in 24, and that much higher in 11. Only 10 of the lower ones were converged saddles that lead to the products, and those were at most 0.5 eV lower.", "As a test of the program alone, VASP made r²SCAN+rVV10 single points on the same structures for 1099 steps of smaller fragments without spin. Its barriers differed from our DFT code's by a mean 0.004 eV (0.6% of their mean size), and by at most 0.03."], "outcome": "The top is a saddle that was converged on DFT's forces, with a negative curvature along its mode. DFT relaxations from its two sides gave the structures before and after it. Those could stop at 0.05 eV/Å, so either may be a shelf and no true minimum.", "top_above_the_reactants_eV": {"rev-vdW-DF2": 1.73, "r²SCAN+rVV10": 1.95, "optB88-vdW": 1.96, "RPBE": 2.27, "range": "0.54 eV, 27% of their mean size (0.23 eV without RPBE)"}, "reaction_energy_eV": {"rev-vdW-DF2": 1.49, "r²SCAN+rVV10": 1.64, "optB88-vdW": 1.67, "RPBE": 1.94, "range": "0.45 eV, 27% of their mean size (0.18 eV without RPBE)", "signs": "agree"}, "rates": {"about": "By transition-state theory, at kT/h over the highest in free energy of the top and the two sides, with no tunnelling, diffusion or count of equivalent paths. Where two fragments meet, a constant is per site, and is to be multiplied by both coverages. The adsorbate's atoms vibrate harmonically on a rigid slab, with imaginary modes and those under 50 cm⁻¹ raised to that, which understates the entropy of what is loosely bound.", "°C": [200, 300, 400], "forward": {"rev-vdW-DF2_zero_point_change_to_the_top_eV": -0.02, "rev-vdW-DF2_prefactor_over_the_top_at_300_°C_per_s": "8.7e+11", "log10_rate_constant_per_s": {"rev-vdW-DF2": [-6.2, -3.1, -0.9], "r²SCAN+rVV10": [-8.6, -5.1, -2.5], "optB88-vdW": [-8.7, -5.1, -2.6], "RPBE": [-12.1, -7.9, -4.9], "range": [5.9, 4.8, 4.0], "range_without_RPBE": [2.5, 2.0, 1.7]}}, "backward": {"rev-vdW-DF2_zero_point_change_to_the_top_eV": 0.01, "rev-vdW-DF2_prefactor_over_the_top_at_300_°C_per_s": "1.4e+12", "log10_rate_constant_per_s": {"rev-vdW-DF2": [9.5, 9.9, 10.3], "r²SCAN+rVV10": [8.8, 9.3, 9.7], "optB88-vdW": [9.0, 9.6, 9.9], "RPBE": [8.5, 9.2, 9.6], "range": [1.0, 0.7, 0.7], "range_without_RPBE": [0.7, 0.6, 0.6]}}}, "in_rev-vdW-DF2": {"apart": {"CHCHCH*": "C to 1 Ti (×2)", "CH*": "C to 1 N and 2 Ti", "C2H2*": "C to 1 N and 1 Ti; C to 1 Ti"}, "along_the_path": {"before": {"eV_against_the_top_on_the_structures_mesh": -0.84, "parting_C3–C5_Å": 1.5, "bonded": "C to 1 N and 2 Ti (×2); C to 1 Ti"}, "top": {"eV_against_the_top_on_the_structures_mesh": 0.0, "parting_C3–C5_Å": 2.28, "bonded": "C to 1 N and 2 Ti (×2); C to 1 Ti"}, "after": {"eV_against_the_top_on_the_structures_mesh": -0.05, "parting_C3–C5_Å": 2.69, "bonded": "C to 1 N and 2 Ti (×2); C to 1 Ti"}}, "at_the_top": {"bonds_to_the_slab_Å": {"C1–N(s)": [1.45], "C1–Ti(s)": [2.29, 2.65], "C3–Ti(s)": [2.08], "C5–N(s)": [1.42], "C5–Ti(s)": [2.14, 2.29]}, "own_bonds_Å": {"C1–H2": 1.11, "C1–C3": 1.39, "C3–H4": 1.1, "C5–H6": 1.1}, "bader_charge_e": -0.42, "bader_charges_e": {"C1": 0.05, "H2": -0.03, "C3": -0.32, "H4": 0.02, "C5": -0.16, "H6": 0.0}, "work_function_eV": {"clean": 3.17, "with_it": 3.33}, "d_band_centre_of_the_bonded_atoms_when_clean_eV": 0.79, "largest_move_of_a_slab_atom_Å": 0.27, "wavenumbers_cm-1": "134i 276 297 391 428 530 631 691 715 726 841 1010 1059 1203 1320 2788 2917 3043", "structure_Å": "C1 0.00 0.00 1.39; H2 0.16 -0.91 2.01; C3 -0.42 1.23 1.89; H4 -0.35 1.46 2.96; C5 -2.59 1.08 1.23; H6 -3.05 1.52 2.13; Ti(s) -0.90 2.11 0.07; Ti(s) 1.70 0.33 -0.11; N(s) -0.42 -0.20 0.02; Ti(s) -2.64 -0.63 -0.06; N(s) -3.00 1.61 -0.02"}}, "run_times": ["a search for a fragment's poses with the learned potential PET-MAD (102 atoms): 358 s on 16 vCPUs (Intel Xeon).", "a search for a step's saddles with the learned potential PET-MAD (102 atoms): 1,050 s on 16 vCPUs (Intel Xeon).", "rev-vdW-DF2 search for a saddle and its ends in our DFT code, with the learned potential PET-MAD choosing the steps (102 atoms): 1,026 s on 16 vCPUs (Intel Xeon).", "rev-vdW-DF2 relaxation of a slab in our DFT code (96 atoms): 72 s on 16 vCPUs (Intel Xeon).", "rev-vdW-DF2 single point on a slab in our DFT code, with a search for lower electronic states, 3 runs (96 to 102 atoms): 50 to 317 s each on 16 vCPUs (AMD EPYC, Intel Xeon).", "r²SCAN+rVV10 single point on a slab in our DFT code, with a search for lower electronic states, 2 runs (96 to 102 atoms): 131 to 254 s each on 16 vCPUs (AMD EPYC, Intel Xeon).", "optB88-vdW single point on a slab in our DFT code, with a search for lower electronic states, 2 runs (96 to 102 atoms): 88 to 105 s each on 16 vCPUs (Intel Xeon).", "RPBE single point on a slab in our DFT code, with a search for lower electronic states, 2 runs (96 to 102 atoms): 47 to 69 s each on 16 vCPUs (AMD EPYC, Intel Xeon).", "searches for saddles and their ends with a learned potential, and not DFT (102 atoms): 37 s on one shared H100.", "rev-vdW-DF2 force constants of an adsorbate by finite differences in our DFT code (102 atoms): 546 s on 16 vCPUs (AMD EPYC)."]}